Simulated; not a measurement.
{"formula": "CaAg2Ga2", "space_group": "I4/mmm", "property": "optical response and colour of a metal", "method": {"name": "r²SCAN", "program": "dft", "known_error": "In our tests on 21 metals, its reflectance near 633 nm missed the measured one by 4 percentage points in the median, but by 19 to 28 in copper, TiN and AuAl₂, and in an earlier test by 38 in VN."}, "notes": ["The spectrum is that of independent particles, without local fields or spin–orbit coupling. The free electrons' damping isn't calculated, but taken as 0.1 eV. The transitions between bands are smeared by 0.1 eV, and their lifetimes, which would smooth peaks and dips, are left out.", "A reflectance is a flat surface's at normal incidence, and the colour is that of its mirror reflection in daylight. They and ε are means over polarisations. The film is free-standing and has that mean ε, and the sunlight is AM1.5G. The sphere is far smaller than the wavelength, and a value for a range is a mean over photon energy.", "r²SCAN puts the filled d bands of Ag too high, so any transitions from them begin too low, in a true metal by some tenths of an eV.", "The lowest plasmon is taken as the first energy at which ε₁ rises through zero with an ε₂ under 2, or under 5 if that zero is sharp. The strongest peak of energy loss can lie far higher. Over 8 eV ε₁ often grazes zero, so the plasmon can be many eV wide, and another zero could have counted. Its energy hasn't been tested against measurement."], "values": {"unscreened_plasma_energy_of_free_electrons_eV": 6.49, "least_unscreened_plasma_energy_over_polarisations_eV": 6.1, "polarisation_of_plasmon_and_onset": "along c", "lowest_plasmon_eV": 11.35, "interband_onset_eV": null, "reflectance_percent": {"450 nm": 58, "550 nm": 68, "633 nm": 69, "650 nm": 68}, "permittivity_at_633_nm": {"ε1": -11, "ε2": 12}, "interband_ε2": {"0.5 eV": 58, "0.75 eV": 22, "1 eV": 20, "1.25 eV": 20, "1.5 eV": 13, "2 eV": 11, "3 eV": 5.9, "5 eV": 6.2}, "plasmonic_quality_−ε1/ε2_at_633_nm": 0.88, "colour_CIELAB": {"L*": 86, "a*": -2, "b*": 9, "C*": 9}, "sunlight_absorbed_by_an_opaque_piece_percent": 28, "daylight_through_a_10_nm_film_percent": 38, "width_of_hyperbolic_range_eV": 0.0, "absorption_of_a_small_sphere_in_water_um2_per_um3": {"400 to 700 nm": 30, "700 to 1350 nm": 4.5}, "mean_interband_ε2_from_800_to_2500_nm": 23}, "structure": {"cell": {"a": 4.388, "c": 10.631}, "sites": [["Ca", "2a", 0, 0, 0], ["Ag", "4d", 0, 0.5, 0.25], ["Ga", "4e", 0, 0, 0.3839]], "relaxed_in": "r²SCAN", "starting_structure": "a calculated one from the Open Quantum Materials Database"}, "ground_state": {"method": "r²SCAN", "program": "dft", "energy_above_hull_meV_per_atom": 49, "magnetic_order": "none"}, "notes_on_the_results": {"notes": ["The free electrons' plasma energy is 6.49 eV (6.1 across c and 7.2 along c). The plasmon is given for light polarised along c, where the crystal conducts best. That polarisation's ε₁ first rises through zero at 3.71 eV, but with an ε₂ of 4.0 that is too damped to count as a plasmon. With such a loss a zero counts only if its width is under a fifth of its energy, and this one's width is 0.98 eV. The lowest zero that is sharp, or has little loss, is the plasmon at 11.35 eV.", "Up to 8 eV, the mean ε₂ of the transitions between bands has a local peak of 7.0 at 4.0 eV. For light polarised along c, the ε₂ of the transitions between bands is already over 1 at 0.3 eV, the lowest energy that is looked at, so no onset is given. A clear window, in which it stays under 1 just above the plasmon, is looked for only where the plasmon lies under 5 eV.", "At 633 nm, by axis, ε is −7.3 + 15i across c and −17 + 7.3i along c. Depending on the polarisation, it reflects 61% across c and 84% along c, a contrast of 24 points by the unrounded values.", "Between 0.5 and 5 eV, a small sphere of it in water absorbs with its most prominent peak at 3.41 eV, where its cross-section for each volume is 73 μm² per μm³ and ε is −2.5 + 3.4i for the polarisation that absorbs most. The sphere's plasmon needs ε₁ near −3.5 and a small ε₂.", "From 3.86 eV to 4.02 eV, ε₁ is negative for one polarisation and positive for another, and that is the widest of several such stretches. But to count as hyperbolic it has to be larger in size than ε₂ in both, and no such range is 0.05 eV wide. Within that stretch it comes nearest at 3.95 eV, where ε is 1.1 + 8.0i across c and −0.70 + 5.6i along c."]}, "run_times": {"this_property": ["r²SCAN single point with independent-particle optics (5 atoms, 576 k-points, 74 bands, k·p interpolation between the k-points): 38 s on 4 vCPUs (AMD EPYC)."]}}